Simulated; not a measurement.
{"formula": "EuBiW2O9", "space_group": "Pnma", "property": "relaxed structure and ground state", "method": {"name": "PBE+D3", "program": "dft", "in_general": "The crystal is relaxed with density functional theory in a plane-wave PAW code, using PBE+D3, with spin. That is PBE, a GGA functional, with the D3(BJ) correction for dispersion forces. DFT starts from a learned potential's guess (PET-MAD or PET-OMat) where that lies near the starting structure, and from the starting structure too where the guess goes far. A few collinear magnetic orders are tried wherever a moment survives, and the relaxation keeps the starting symmetry unless such an order lowers it. All this is at 0 K, for perfectly ordered crystals, without zero-point energy, spin–orbit coupling or a Hubbard U.", "caveats": ["The ground state's runs didn't search the filling of the open d or f shell, so a state of lower energy, perhaps with a gap, may have been missed."]}, "caution": "Some of these results are doubtful; see the notes after them.", "structure": {"cell": {"a": 32.651, "b": 5.692, "c": 3.983}, "sites": [["Eu", "4c", 0.1674, 0.25, 0.2365], ["Bi", "4c", 0.027, 0.25, 0.7838], ["W", "4c", 0.294, 0.25, 0.2992], ["W", "4c", 0.4214, 0.25, 0.7942], ["O", "4c", 0.2403, 0.25, 0.2293], ["O", "4c", 0.2977, 0.25, 0.7494], ["O", "4c", 0.4274, 0.25, 0.2463], ["O", "8d", 0.0287, 0.52, 0.2397], ["O", "8d", 0.112, 0.5033, 0.2386], ["O", "8d", 0.1784, 0.0244, 0.7337]], "relaxed_in": "PBE+D3", "starting_structure": "a measured one from the Crystallography Open Database", "before_relaxation": {"space_group": "Pnma", "cell": {"a": 32.295, "b": 5.652, "c": 3.985}, "sites": [["Eu", "4c", 0.1667, 0.25, 0.2364], ["Bi", "4c", 0.0276, 0.25, 0.794], ["W", "4c", 0.294, 0.25, 0.3002], ["W", "4c", 0.422, 0.25, 0.7976], ["O", "4c", 0.2414, 0.25, 0.226], ["O", "4c", 0.2984, 0.25, 0.742], ["O", "4c", 0.4269, 0.25, 0.243], ["O", "8d", 0.0281, 0.5237, 0.2357], ["O", "8d", 0.1114, 0.5047, 0.2329], ["O", "8d", 0.1788, 0.0254, 0.7294]]}}, "values": {"volume_Å3_per_atom": 14.24, "density_g_per_cm3": 7.83, "formation_energy_eV_per_atom": -2.215, "band_gap_eV": 0.0, "magnetic_order": "ferromagnetic", "net_spin_moment_μB_per_formula_unit": 6.01, "largest_atomic_spin_moment_μB": 5.95}, "measured": ["The calculation began from the structure of COD 7016236 (Li et al., Dalton Transactions, 2011, doi:10.1039/c1dt10460h)."], "notes_on_the_results": {"notes": ["Relaxed EuBiW₂O₉: space group Pnma, 52 atoms in the primitive cell, 14.24 Å³ per atom, 7.83 g/cm³", "Neighbours: Eu has 7 O at 2.31 to 2.41 Å [2 more O at 3.07 Å]. Bi has 6 O (2 at 2.24, 2 at 2.38 and 2 at 2.66 Å). W1 has 5 O (4 at 1.78 to 1.82 and 1 at 2.19 Å) [WO₅ trigonal bipyramid]. W2 has 6 O (3 at 1.79 to 1.81 and 3 at 2.10 to 2.19 Å) [WO₆ octahedron, uneven bonds, angles 77 to 103°]. O1 and O5 have 1 W at 1.78 to 1.79 Å and 1 Eu at 2.31 to 2.38 Å. O2 and O3 have 2 W (1 at 1.80 to 1.81 and 1 at 2.19 Å) (169 to 173° apart). O4 has 1 W at 2.10 Å and 3 Bi (1 at 2.24, 1 at 2.38 and 1 at 2.66 Å). O6 has 1 W at 1.82 Å and 2 Eu at 2.39 and 2.41 Å. The shortest Bi–W distance is 3.46 Å, Eu–W 3.57 Å, Bi–Bi 3.76 Å, Eu–Eu 3.98 Å and W–W 3.98 Å.", "DFT ends in this structure both from the starting structure and from a learned potential's guess.", "Formation energy: −2.215 eV per atom, from bcc Eu (space group Im-3m, antiferromagnetic in PBE+D3), rhombohedral Bi (space group R-3m), bcc W (space group Im-3m) and O₂ molecules.", "A moment of about 6 μB marks Eu as trivalent, or nearly so. The real trivalent ion has no moment in its ground state, since its orbital moment, which is left out here, cancels its spin. PBE+D3 also puts its one empty majority-spin 4f level at or just above the Fermi level, which closes any real gap or makes it far too narrow.", "Magnetism: undecided, since the lowest states are too close to rank with confidence. One has opposed spins and no net moment, and the results here are for another, which is ferromagnetic, with a net moment of 6.01 μB per formula unit (μ₀M = 0.378 T). The moments within atomic spheres, whose radii are about 0.4 of each atom's shortest bond and so grow with it, are Eu 5.95, O6 −0.03 μB.", "This is the lowest state found from 13 collinear starts. On the structure relaxed from parallel spins, rougher runs with fewer k-points give the states these energies in meV per Eu, by the share of Eu–Eu pairs that are opposed: parallel, 0; none at 3.98 Å, none at 5.69 Å, none at 6.42 Å and all at 11.45 Å, +0.1; none at 3.98 Å, none at 5.69 Å, all at 6.42 Å and none at 11.45 Å, +0.9; none at 3.98 Å, none at 5.69 Å, all at 6.42 Å and all at 11.45 Å, +1.0; all at 3.98 Å, all at 5.69 Å, half at 6.42 Å and half at 11.45 Å, +4.0. With the full k-points, and relaxed only where that promised a gain, the best other state lies 0.1 meV per Eu higher. The list leaves out further states, from +1.9 up.", "Band gap (PBE+D3): none, or under 0.05 eV. Its Fermi level lies about 0.3 eV below a gap of about 2.6 eV, with 4 holes between them for every 52 atoms. The density of states at the Fermi level, averaged over about 0.1 eV, is 0.43 per eV per atom. Its spin polarisation is 81%, in favour of the majority spin. It is on the verge of being a half-metal, and isn't counted as one: the minority spin has a gap of 2.90 eV, with the Fermi level within 0.05 eV of its lower edge. But PBE puts europium's filled 4f states too high, which often closes a gap, and makes what is said of the two spins unreliable. The electrons here nearly fill whole bands, so the real crystal may well be a semiconductor."], "on_the_method": {"caveats": ["A moment of about 6 μB marks Eu as trivalent, or nearly so. The real trivalent ion has no moment in its ground state, since its orbital moment, which is left out here, cancels its spin. PBE+D3 also puts its one empty majority-spin 4f level at or just above the Fermi level, which closes any real gap or makes it far too narrow.", "The density of states at the Fermi level, averaged over about 0.1 eV, is 0.43 per eV per atom. Its spin polarisation is 81%, in favour of the majority spin. It is on the verge of being a half-metal, and isn't counted as one: the minority spin has a gap of 2.90 eV, with the Fermi level within 0.05 eV of its lower edge. But PBE puts europium's filled 4f states too high, which often closes a gap, and makes what is said of the two spins unreliable."]}}, "run_times": {"this_calculation": ["The learned potential PET-OMat, first guess at the structure, which DFT may not use (52 atoms): 15 s on 4 vCPUs (AMD EPYC).", "PBE+D3 single point, 20 runs (spin-polarised): from 20 s (52 atoms, 36 k-points, light settings) to 3.0 min (52 atoms, 192 k-points) on 16 vCPUs, summing to 19 min.", "PBE+D3 single point (104 atoms, 96 k-points, spin-polarised): 7.5 min on 32 vCPUs (Intel Xeon).", "PBE+D3 relaxation, 2 runs (52 atoms, spin-polarised): 85 s (35 k-points, 6 steps) and 3.2 min (60 k-points, 11 steps) on 16 vCPUs (AMD EPYC).", "PBE+D3 single point with band energies, 2 runs (52 atoms, 192 k-points, spin-polarised): 3.2 min (bands at 105 k-points) and 3.4 min (bands at 25 k-points) on 16 vCPUs.", "s-dftd3, D3 dispersion energies at several volumes (52 atoms): 1 s on 4 vCPUs (AMD EPYC).", "Together these used 12 vCPU-hours."]}}